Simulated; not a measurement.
{"formula": "AlWO4", "space_group": "C2/m", "property": "point defect", "of": {"defect": "W vacancy"}, "method": {"name": "HSE06 supercell at one k-point, with the atoms held where r²SCAN left them after a search in PBEsol, and corrected for its size", "program": "VASP 6.6.1, with our DFT code for the band gap and the permittivities, and pydefect 0.10.1 for the correction", "known_error": "This sort of defect wasn't checked systematically, but donors' levels deeper than 0.1 eV were 0.3 eV from measured ones on average, and anion vacancies' 0.5 eV."}, "notes": ["Charges from +4 to −2 were calculated, in a supercell of 96 atoms whose images lie 10.8 Å apart. There, at one mean-value k-point, away from Γ, VASP relaxed 21 defect structures with PBEsol, and then, with r²SCAN, the best at each charge that the defect held. A relaxation stops, often at its first step in the second functional, once it is predicted to gain under 4 meV more in the first or 8 meV in the second, and that gain is counted. One that runs out of steps may have up to 50 meV left. The size correction (after Kumagai and Oba) uses a static permittivity of 9 to 31 by axis.", "The remaining notes are on the crystal's structure and ground state.", "The gap in r²SCAN is typically 20 to 30% too narrow, by our tests."], "caution": "Some of these results are doubtful; see the notes after them.", "structure": {"cell": {"a": 9.112, "b": 5.72, "c": 4.56, "beta": 92.32}, "sites": [["Al", "4i", 0.2395, 0, 0.511], ["W", "4g", 0, 0.2721, 0], ["O", "4i", 0.0978, 0, 0.8001], ["O", "4i", 0.3851, 0, 0.2226], ["O", "8j", 0.1503, 0.2539, 0.3021]], "relaxed_in": "r²SCAN", "starting_structure": "a measured one from the Crystallography Open Database"}, "values": {"host_band_gap_eV": 2.34, "stable_charges": null, "transition_levels": [{"charges": "+4/+2", "above_valence_band_eV": null, "below_conduction_band_eV": null}, {"charges": "+2/-2", "above_valence_band_eV": 1.37, "below_conduction_band_eV": 0.97}]}, "ground_state": {"method": "r²SCAN", "program": "our DFT code", "energy_above_hull_meV_per_atom": 0, "magnetic_order": "none"}, "notes_on_the_results": {"notes": ["VASP then ran HSE06 on seven of the defect's structures and on the perfect cell, with the atoms held. Those are the states that were stable in r²SCAN or might become so, and the hybrid hasn't tested any other charge. The valence-band top is the perfect cell's highest level, moved by r²SCAN's step from its k-point to the true top, and the gap of 2.3 eV is HSE06's by our DFT code. These values leave out spin–orbit coupling, which narrows the ground state's gap by 0.02 eV.", "The study in r²SCAN has these doubts. At a charge of +4, but for the move of the valence-band top to HSE06's, holes are bound hardly more deeply than in the perfect crystal, if at all, and may lie on the host. So that charge isn't counted. Two or more of the vacancy's holes can bond the anions around it in many ways, and the search began from few of those. In our tests on cations' vacancies a wider one lowered some states by over 1 eV, and changed the stable charges of 25 of 38, mostly by adding a positive one low in the gap. So at the charges that hold that many holes the energy may be too high, and a stable charge or a level may be missing or wrong. Whether a charge more positive than +2 is stable isn't known, since that turns on an energy that this method can't give. The hybrid ran only on its structures, so a level beside a charge of +4 isn't settled here either.", "As the Fermi level rises through the gap, the defect's charge seems to go from +4 to +2, then −2. (+4/+2) isn't settled, and came out 1.17 eV above the valence-band top and 1.17 eV below the conduction-band bottom. It takes more than one electron at once, but there the charge +3 lies 0.08 eV higher, so near that a negative U isn't shown. (+2/−2) lies 1.37 eV above the valence-band top and 0.97 eV below the conduction-band bottom. It takes more than one electron at once (negative U), and there the charge +1 lies 0.08 eV higher, 0 lies 0.17 eV higher and −1 lies 0.27 eV higher.", "Counting from the valence-band top, the study from r²SCAN's energies, in the same gap, has (+4/+2) at 1.30 eV; (+2/−2) at 1.45 eV. Not all of that study's levels are settled.", "At a charge of −2, its 6 nearest O (at first 1.91 to 2.03 Å away) move about 0.1 Å outwards. At a charge of +2, its 6 nearest O (at first 1.91 to 2.03 Å away) move about 0.1 Å outwards. At a charge of +4, its 6 nearest O (at first 1.91 to 2.03 Å away) move about 0.1 Å outwards.", "At a charge of +4, HSE06 leaves a force of 0.8 eV/Å, net of any in the perfect cell, on an atom, so that state might gain up to some tenths of an eV by relaxing."]}, "run_times": {"this_property": ["Our DFT code, r²SCAN single point (12 atoms, 80 k-points): 4 s on 4 vCPUs (AMD EPYC).", "Our DFT code, HSE06 single point with band energies (12 atoms, 126 k-points, bands at 4 k-points): 43 s on 16 vCPUs (AMD EPYC).", "Our DFT code, r²SCAN single point with band energies (12 atoms, 189 k-points, bands at 4 k-points): 7 s on 4 vCPUs (AMD EPYC).", "Our DFT code, r²SCAN DFPT Γ-point phonons, permittivity and Born charges with their ground state (12 atoms, 192 k-points, 256-point k-mesh for the field's response in a reduced basis): 5.9 min on 16 vCPUs (AMD EPYC).", "pydefect, finite-size charge corrections, 30 runs: 2 to 3 s each on 4 vCPUs (AMD EPYC), summing to 66 s.", "Its runs, timed or not, include those on the perfect crystal, and the semilocal search for the defect's structures."]}}